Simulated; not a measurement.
{"formula": "Mn2Pd6Sb", "space_group": "C2/m", "property": "plasma frequency and Fermi velocity", "method": {"name": "r²SCAN", "program": "The DFT code and BoltzTraP2 26.3.1", "known_error": "In our tests on 28 metals, its plasma frequencies missed the measured ones by 13% in the median and were mostly too high, most of all in the magnets Fe and FeSn, at 1.7 and 2.6 times the measured."}, "notes": ["BoltzTraP2 interpolated the bands from 12194 irreducible k-points. The sums over the Fermi surface are at 300 K, without spin–orbit coupling. The plasma frequency is Drude's, unscreened. All electrons are taken to have one mean free path λ, which isn't calculated. Correlations that make electrons heavier are left out.", "These are the figures of the magnetic order that is given, and can change much with that order.", "The remaining notes are on the crystal's structure and ground state.", "r²SCAN can give a metal moments that are too large, or that the real one lacks, and can choose the wrong order."], "structure": {"cell": {"a": 8.581, "b": 4.102, "c": 8.239, "beta": 104.6}, "sites": [["Mn", "4i", 0.313, 0, 0.7541], ["Pd", "4i", 0.0081, 0, 0.3303], ["Pd", "4i", 0.3378, 0, 0.4471], ["Pd", "4i", 0.3398, 0, 0.1053], ["Sb", "2a", 0, 0, 0]], "relaxed_in": "r²SCAN", "starting_structure": "a calculated one from the Alexandria database"}, "values": {"plasma_frequency_eV": 3.48, "rms_fermi_velocity_1e5_m_per_s": 3.49, "resistivity_times_mean_free_path_1e-16_ohm_m2": 15.7, "lowest_plasma_frequency_eV": 3.08, "highest_plasma_frequency_eV": 3.88, "resistivity_times_mean_free_path_along_best_axis_1e-16_ohm_m2": 13.7, "resistivity_times_mean_free_path_along_worst_axis_1e-16_ohm_m2": 19.8}, "ground_state": {"method": "r²SCAN", "program": "dft", "energy_above_hull_meV_per_atom": 72, "magnetic_order": "antiferromagnetic"}, "notes_on_the_results": {"notes": ["The plasma frequency is 3.88 eV at 3° from a, 3.43 along b and 3.08 at 3° from the normal to the ab plane, with a root mean square of 3.48. On their own k-mesh, these sums have 0.59 states per eV and atom at the Fermi level.", "The resistivity times λ is 13.7 × 10⁻¹⁶ Ω m² at 7° from a, 14.8 along b and 19.8 at 7° from the normal to the ab plane, with a harmonic mean of 15.7."]}, "run_times": {"this_property": ["r²SCAN single point with band energies, 78 runs (18 atoms, 392 k-points, spin-polarised): from 77 s (bands at 82 k-points) to 2.9 min (bands at 297 k-points) on 16 vCPUs, summing to 2.6 h.", "BoltzTraP2, band interpolation and Boltzmann transport, 4 runs (18 atoms): from 4 s (16 bands, 82 irreducible k-points) to 16 s (18 bands, 1,594 irreducible k-points) on 4 vCPUs (AMD EPYC), summing to 32 s.", "BoltzTraP2, band interpolation and Boltzmann transport, 2 runs (18 atoms, 18 bands): 1.7 min (4,469 irreducible k-points) and 6.5 min (12,194 irreducible k-points) on 32 vCPUs.", "Together these used 46 vCPU-hours."]}}